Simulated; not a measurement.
{"formula": "BiNiO3", "space_group": "R-3", "property": "magnetic moments under pressure", "method": {"name": "r²SCAN+U (U = 2.4 eV on Ni), from cells of slightly less and more volume with the shape and atoms relaxed, at 0 K", "program": "dft", "known_error": "In our tests of r²SCAN on three strongly magnetic metals, the net moment's fall with pressure was within 12% of the measured one in two of them, but three times too small in YFe₂, and in 29 crystals whose d ln m/d ln V was 1 or more, another meta-GGA found no magnetic order in half, and typically differed by a factor of two in the rest."}, "notes": ["The values leave out spin–orbit coupling.", "The remaining notes are on the crystal's structure and ground state.", "r²SCAN+U can choose the wrong magnetic order, or give one to a crystal that really has none."], "caution": "The crystal's structure or ground state is in some doubt; see the notes after the results.", "structure": {"cell": {"a": 5.495, "c": 14.406}, "sites": [["Bi", "6c", 0, 0, 0.1351], ["Ni", "6c", 0, 0, 0.3473], ["O", "18f", 0.0235, 0.3037, 0.2541]], "relaxed_in": "r²SCAN+U (U = 2.4 eV on Ni)", "starting_structure": "a calculated one from the Open Quantum Materials Database"}, "values": {"log_moment_slope_with_log_volume": 0.4, "hydrostatic_bulk_modulus_GPa": 137}, "ground_state": {"method": "r²SCAN+U", "program": "dft", "energy_above_hull_meV_per_atom": 143, "magnetic_order": "ferromagnetic", "kind_of_order_is_decided_in_this_method": false}, "notes_on_the_results": {"notes": ["With 2% less and more volume (steps of 0.02 in ln V), and the shape and atoms relaxed, in the same magnetic order, the pressure changes by +2.84 and −2.65 GPa, which is a bulk modulus of 137 GPa. Each 1% of volume changes a by 0.24% and c by 0.53%.", "The integral of the spin density's size, which is 0.49 μB per atom, changes by −0.76% when squeezed and by +0.83% when stretched, so d ln m/d ln V is 0.40. The net moment changes by +0.009 and −0.010 μB per formula unit.", "The remaining notes are on the crystal's structure and ground state.", "Another structure of this formula, one from the Materials Project in space group P2_1/m, lies 110 meV per atom below the crystal.", "The magnetic order is undecided, since the lowest states are too close to rank with confidence.", "The crystal comes out as a metal with its U, which suits insulators: a U favours moments, and an order of charges or orbitals that would open a gap can be missed."]}, "run_times": {"this_property": ["r²SCAN+U relaxation in a fixed cell, 5 runs (10 atoms, 9×9×9 k-mesh, spin-polarised): from 23 s (3 steps) to 52 s (4 steps) on 16 vCPUs (Intel Xeon), summing to 2.8 min."]}}